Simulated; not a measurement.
{"formula": "Rb2AgBr3", "space_group": "Pnma", "property": "electric field gradients and quadrupole couplings", "method": {"name": "r²SCAN+rVV10", "program": "dft", "known_error": "In our tests on 74 crystals, 83 quadrupole couplings of various elements lay typically 10% from the measured ones, and within 25% four times in five, though small ones can be far off."}, "notes": ["The gradients are for atoms at rest. Vzz is the tensor's principal value of largest size. A coupling is the size of eQVzz/h, for the isotope's tabulated quadrupole moment Q (Stone, IAEA, INDC(NDS)-0833, 2021). A site's number counts its element's sites in the structure's order.", "The remaining notes are on the crystal's structure and ground state.", "r²SCAN+rVV10 puts Cu's and Ag's filled d levels too high, so such a compound's gap is typically 1 to 2 eV too narrow, and can close."], "caution": "Some of these results are doubtful; see the notes after them.", "values": {"sites": {"Rb1": {"Vzz_1e21_V_per_m2": -1.54, "asymmetry": 0.64, "isotope": "87Rb", "quadrupole_coupling_size_MHz": 4.96, "highest_NQR_line_MHz": 2.65}, "Rb2": {"Vzz_1e21_V_per_m2": -1.83, "asymmetry": 0.61, "isotope": "87Rb", "quadrupole_coupling_size_MHz": 5.91, "highest_NQR_line_MHz": 3.13}, "Ag": {"Vzz_1e21_V_per_m2": -0.6, "asymmetry": 0.95}, "Br1": {"Vzz_1e21_V_per_m2": 15.5, "asymmetry": 0.79, "Vzz_axis": "along b", "isotope": "79Br", "quadrupole_coupling_size_MHz": 115, "highest_NQR_line_MHz": 63.4}, "Br2": {"Vzz_1e21_V_per_m2": 13.4, "asymmetry": 0.09, "Vzz_axis": "towards a neighbouring Ag", "isotope": "79Br", "quadrupole_coupling_size_MHz": 100, "highest_NQR_line_MHz": 50.1}, "Br3": {"Vzz_1e21_V_per_m2": 12.9, "asymmetry": 0.02, "Vzz_axis": "towards a neighbouring Ag", "isotope": "79Br", "quadrupole_coupling_size_MHz": 96.6, "highest_NQR_line_MHz": 48.3}}}, "structure": {"cell": {"a": 9.474, "b": 4.627, "c": 18.512}, "sites": [["Rb", "4c", 0.073, 0.25, 0.2116], ["Rb", "4c", 0.248, 0.25, 0.9591], ["Ag", "4c", 0.1281, 0.25, 0.6348], ["Br", "4c", 0.0036, 0.25, 0.4009], ["Br", "4c", 0.1936, 0.25, 0.7767], ["Br", "4c", 0.3846, 0.25, 0.5722]], "relaxed_in": "r²SCAN+rVV10", "starting_structure": "a calculated one from the Materials Project"}, "ground_state": {"method": "r²SCAN+rVV10", "program": "dft", "energy_above_hull_meV_per_atom": 0, "magnetic_order": "none"}, "notes_on_the_results": {"notes": ["By Löwdin's projections, Br1's p orbital along the axis of Vzz holds 1.82 electrons, and the two across it 1.92 each on average; Br2's p orbital along the axis of Vzz holds 1.85 electrons, and the two across it 1.94 each on average; Br3's p orbital along the axis of Vzz holds 1.85 electrons, and the two across it 1.94 each on average. These counts move charge from anions to cations, so they compare only between sites with like neighbours, and to about 0.03 electron. In our tests an imbalance of under 0.2 electron followed the gradient poorly.", "Where the asymmetry is near 1, Vzz's sign and axis say little."]}, "run_times": {"this_property": ["r²SCAN+rVV10 single point with electric field gradients (24 atoms, 60 k-points): 15 s on 16 vCPUs (AMD EPYC).", "r²SCAN+rVV10 single point (24 atoms, 60 k-points): 28 s on 16 vCPUs (AMD EPYC).", "Together these used 11 vCPU-minutes."]}}